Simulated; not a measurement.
{"formula": "C8H32Mg2N2O24", "space_group": "P-1", "property": "Bader charges", "method": {"name": "r²SCAN+rVV10, with Bader's analysis of the density", "program": "our DFT code", "known_error": "In our tests on over 100 crystals, our DFT code's and VASP's mean charges of an element differed by 0.01 e in the median, and by about 0.3 e at most, in perchlorates, where our DFT code's match a calculation with all the electrons."}, "notes": ["Sites are numbered by element in the order of the structure's list, and are given only where an element's atoms differ by 0.05 e or more.", "A Bader charge is not an oxidation state: in a salt it's usually smaller, and in an alloy it also counts how the atoms share the space.", "Our own script averages the atoms' charges, and gives any maximum of the density on a bond between two like atoms of a non-metal or metalloid to those atoms.", "The remaining notes are on the crystal's structure and ground state.", "In a crystal of molecules, the gap in r²SCAN+rVV10 was typically 35 to 45% narrower than by G₀W₀ in our tests."], "caution": "The crystal's structure or ground state is in some doubt; see the notes after the results.", "structure": {"cell": {"a": 6.59, "b": 9.133, "c": 10.601, "alpha": 102.09, "beta": 105.97, "gamma": 99.78}, "sites": [["N", "2i", 0.0675, 0.3637, 0.4834], ["H", "2i", -0.0638, 0.333, 0.1608], ["H", "2i", -0.0353, 0.5757, 0.1344], ["H", "2i", 0.0805, 0.3568, 0.9897], ["H", "2i", 0.1719, 0.0422, 1.0097], ["H", "2i", 0.2128, 0.958, 0.882], ["H", "2i", 0.1497, 0.1755, 0.4177], ["H", "2i", 0.2238, 0.041, 0.6452], ["H", "2i", 0.2512, 0.2181, 0.6613], ["H", "2i", 0.19, 0.4047, 0.2157], ["H", "2i", 0.2923, 0.8284, 0.4644], ["H", "2i", 0.3092, 0.1843, 0.3378], ["H", "2i", 0.3469, 0.7238, 0.3458], ["H", "2i", 0.3584, 0.824, 0.107], ["H", "2i", 0.4114, 0.337, 0.9302], ["H", "2i", 0.4422, 0.703, 0.9476], ["H", "2i", 0.4402, 0.9839, 0.2164], ["Mg", "2i", 0.0631, 0.882, 0.2331], ["C", "2i", 0.1307, 0.6305, 0.587], ["C", "2i", 0.2001, 0.4939, 0.5703], ["C", "2i", 0.2677, 0.7792, 0.6892], ["C", "2i", 0.4268, 0.4891, 0.6476], ["O", "2i", 0.0832, 0.3369, 0.8949], ["O", "2i", 0.0522, 0.4047, 0.1481], ["O", "2i", 0.143, 0.0383, 0.9143], ["O", "2i", 0.1504, 0.1238, 0.6597], ["O", "2i", 0.2003, 0.1103, 0.353], ["O", "2i", 0.2816, 0.7913, 0.8115], ["O", "2i", 0.2437, 0.7839, 0.3657], ["O", "2i", 0.3474, 0.8843, 0.6442], ["O", "2i", 0.3086, 0.9146, 0.1466], ["O", "2i", 0.4526, 0.363, 0.6698], ["O", "2i", 0.429, 0.3873, 0.3169], ["O", "2i", 0.5575, 0.3253, 0.9694]], "relaxed_in": "r²SCAN+rVV10", "starting_structure": "a measured one from the Crystallography Open Database"}, "values": {"mean_charges_e": {"N": -1.27, "H": 0.63, "Mg": 1.78, "C": 1.19, "O": -1.28}, "charges_of_unlike_sites_e": {"C1": 0.58, "C2": 0.59, "C3": 1.79, "C4": 1.79, "O1": -1.32, "O2": -1.26, "O3": -1.29, "O4": -1.31, "O5": -1.28, "O6": -1.27, "O7": -1.32, "O8": -1.27, "O9": -1.32, "O10": -1.27, "O11": -1.26, "O12": -1.21}, "mean_basin_volumes_Å3": {"N": 13.8, "H": 1.9, "Mg": 4.6, "C": 6.4, "O": 17.9}}, "ground_state": {"method": "r²SCAN+rVV10", "program": "our DFT code", "energy_above_hull_meV_per_atom": 71, "magnetic_order": "none"}, "notes_on_the_results": {"notes": ["The remaining notes are on the crystal's structure and ground state.", "The crystal's relaxation moved far from the starting structure."]}, "run_times": {"this_property": ["Our DFT code, r²SCAN+rVV10 single point with Bader charges (68 atoms, 72 k-points): 20 s on 16 vCPUs (AMD EPYC)."]}}